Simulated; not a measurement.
{"formula": "GeS2", "space_group": "I4_1/acd", "property": "point defect", "of": {"defect": "interstitial S"}, "method": {"name": "r²SCAN+rVV10 supercell at one k-point, searched from several starting structures in PBEsol, corrected for its size, and set against HSE06's band edges", "program": "VASP 6.6.1, with our DFT code for the band edges and the permittivity, and pydefect 0.10.1 for the correction", "known_error": "This sort of defect wasn't checked systematically, but donors' levels deeper than 0.1 eV were 0.4 eV from measured ones on average, and anion vacancies' 0.6 eV; formation energies were 0.5 eV off for Schottky and Frenkel pairs, nearly all in halides, and a like calculation of neutral oxygen vacancies was 0.8 eV off."}, "notes": ["Charges from +4 to −2 were calculated, in a supercell of 48 atoms whose images lie 11.0 Å apart. There, at one mean-value k-point, away from Γ, VASP relaxed 27 defect structures with PBEsol, and then, with r²SCAN+rVV10, the best at each charge that the defect held. A relaxation stops, often at its first step in the second functional, once it is predicted to gain under 4 meV more in the first or 8 meV in the second, and that gain is counted. One that runs out of steps may have up to 50 meV left. The size correction (after Kumagai and Oba) uses a static permittivity of 6.4 to 6.8 by axis.", "The remaining notes are on the crystal's structure and ground state.", "The gap in r²SCAN+rVV10 is typically 20 to 30% too narrow, by our tests."], "caution": "Some of these results are doubtful; see the notes after them.", "structure": {"origin_choice": 2, "cell": {"a": 11.046, "c": 18.837}, "sites": [["Ge", "32g", 0.0943, 0.1247, 0.3109], ["S", "16d", 0, 0.25, 0.0137], ["S", "16e", 0.2125, 0, 0.25], ["S", "32g", 0.0307, 0.0136, 0.8759]], "relaxed_in": "r²SCAN+rVV10", "starting_structure": "a calculated one from the Materials Project"}, "values": {"host_band_gap_eV": 3.36, "stable_charges": [2, 1, 0, -2], "further_charges_may_be_stable": true, "transition_levels": [{"charges": "+2/+1", "above_valence_band_eV": 0.57, "below_conduction_band_eV": 2.79}, {"charges": "+1/0", "above_valence_band_eV": 0.59, "below_conduction_band_eV": 2.77}, {"charges": "0/-2", "above_valence_band_eV": 3.16, "below_conduction_band_eV": 0.2}], "formation_energy_with_fermi_level_at_valence_band_top_eV": {"+2": 0.07, "+1": 0.64, "0": 1.22, "-1": 4.4, "-2": 7.54}, "formation_energy_with_fermi_level_in_mid_gap_eV": 1.22, "growth_for_these_energies": {"favours_the_defect": "most", "chemical_potentials_from_elements_at_0_K_eV": {"S": 0.0}, "in_equilibrium_with": ["elemental S"]}, "opposite_growth": {"chemical_potentials_from_elements_at_0_K_eV": {"S": -0.6}, "in_equilibrium_with": ["elemental Ge"], "adds_to_formation_energy_eV": 0.6}, "unpaired_electrons": {"+2": 0, "+1": 1, "0": 0, "-2": 0}, "capture_of_a_carrier": {"charge_before": 1, "captures": "electron", "zero_phonon_line_eV": 2.77, "relaxation_energy_eV": 0.22, "mean_phonon_energy_meV": 39, "huang_rhys_factor": 5.7, "classical_barrier_to_nonradiative_capture_eV": 7.43, "emission_peak_if_radiative_eV": 2.55, "emission_width_at_300_K_eV": 0.27}}, "ground_state": {"method": "r²SCAN+rVV10", "program": "our DFT code", "energy_above_hull_meV_per_atom": 0, "magnetic_order": "none"}, "notes_on_the_results": {"notes": ["Aligned by the mean electrostatic potential, HSE06's valence-band top lies 0.47 eV below r²SCAN+rVV10's, and its conduction-band bottom 0.31 eV above r²SCAN+rVV10's, whose gap is 2.58 eV with the supercell's settings. Unless it is said below, a deep level stays put while those edges move, so its depth changes by that edge's shift.", "The level (0/−2) takes more than one electron at once, but there the charge −1 lies 0.01 eV higher, so near that a negative U isn't shown.", "At a charge of −2, it has 2 Ge at 2.29 Å. At a charge of 0, it has 1 S at 2.00 Å and 1 Ge at 2.22 Å, and one S atom has moved 0.9 Å away from it. At a charge of +1, with one unpaired electron and 37% of the atoms' spin on one S, it has 1 S at 2.00 Å and 1 Ge at 2.27 Å, and one S atom has moved 0.8 Å away from it. At a charge of +2, it has 2 S at 1.99 to 2.19 Å, and one Ge atom has moved 1.6 Å away from it.", "At a charge of +1 the defect can capture an electron from the conduction-band bottom, which frees 2.77 eV. The atoms then move, by 2.7 amu^½ Å in mass-weighted distance, and give 0.22 eV to phonons, so the emission peaks at 2.55 eV. Of that relaxation, 0.08 eV is the correction for the cell's size, mostly for the ions' polarisation beyond it. The motion and its forces are only those within the cell. By the forces that set off that motion, the phonons' mean energy is 39 meV, and so the Huang–Rhys factor is 5.7. That makes the band 0.22 eV wide at half its height in the cold, and 0.27 eV at 300 K. The two states' parabolas cross 7.4 eV up, which is the classical barrier to capture without light. Any error in HSE06's gap passes into these energies. Stiff modes rule the phonons' mean energy, so the Huang–Rhys factor is a lower bound. In our tests in GaN, this method's emission peaks were 0.15 to 0.9 eV too low.", "At a charge of −2 at least one starting structure didn't settle, or rearranged the whole cell, and is left out. That near the conduction-band bottom, and at so high a charge, (0/−2) may not lie in the gap at all, given the error of the correction for the cell's size.", "These numbers aren't settled, and are only for information. With the Fermi level at the valence-band top, the formation energy came out at 2.00 eV at a charge of +4 and 0.25 eV at +3.", "The level (0/−2) lies inside r²SCAN's own conduction band, and would leave the gap if it moved with that edge to HSE06's. The charge +1 is stable by only 0.01 eV, which is within this method's error, so it may not be stable at all. Each charge's spin was chosen at a k-point that splits degenerate levels, and in PBEsol unless another came close there, so a higher one may be the true one. Only its likeliest places were calculated, so a lower one may have been missed. Only the nearest neighbours are listed, so longer bonds may be left out. HSE06 often makes so wide a gap too narrow, by a few tenths of an eV or, in the widest, by over 2 eV, so levels may lie further from one edge or both than is given, and one just inside the true gap may be missed. The edges' error also passes into the formation energies of charged states, and of those with a shallow or localised carrier.", "Another form of this crystal is 2 meV per atom lower, so this one may be unstable to a distortion that this supercell can't hold."]}, "run_times": {"this_property": ["Our DFT code, r²SCAN single point (48 atoms, 2×2×2 k-mesh): 22 s on 4 vCPUs (AMD EPYC).", "Our DFT code, r²SCAN single point (48 atoms, 32 k-points): 20 s on 16 vCPUs (AMD EPYC).", "Our DFT code, r²SCAN single point with band energies, 4 runs (48 atoms): from 15 s (16 k-points, bands at 4 k-points) to 40 s (2×2×2 k-mesh, bands at 31 k-points) on 16 vCPUs (AMD EPYC), summing to 99 s.", "Our DFT code, HSE06 single point with band energies (48 atoms, 9 k-points, bands at 2 k-points): 3.8 min on 32 vCPUs (AMD EPYC).", "Our DFT code, r²SCAN DFPT Γ-point phonons, permittivity and Born charges with their ground state (48 atoms, 16 k-points, further k-points of its own for the field's response): 4.5 min on 16 vCPUs (AMD EPYC).", "pydefect, finite-size charge corrections, 35 runs: 2 to 4 s each on 4 vCPUs, summing to 88 s.", "Its runs, timed or not, include those on the perfect crystal, and any on an element, but not those behind its hull of competing phases."]}}